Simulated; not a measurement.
{"material": "amorphous SiO₂/largely crystalline HfO₂ with an oxide layer of Mo", "family": "dipole layers between amorphous silica and largely crystalline hafnia", "design": {"dopant": "Mo", "codopant": null, "share": 50}, "added_cations_1e14_per_cm2": {"Mo": 7.26}, "method": "Learned potentials made this structure. NEP89 quenched the two films, and PET-MAD relaxed them, and then, with every mass set to 25 u, melted the middle of the stack at 5000 K, held it at 3200 K for 4.5 ps, cooled it to 1400 K in 9 ps and then to 100 K, and relaxed it. r²SCAN at 500 eV (PAW, Γ point, dipole correction) then relaxed it for up to 12 steps, towards 0.12 eV/Å. Atoms tagged 0 stayed where the potentials put them, and those tagged 2 moved as one body. The undoped stacks' and crystalline oxides' values were calculated beforehand in the DFT code, with the same PAW files. A threshold shift is the vacuum step of a blank, which is the same stack with a layer of HfO₂, less this stack's.", "check_against_measurements": "This method missed its check: for six elements, differences between mean shifts were 0.32 V off, where 0.25 was allowed and predicting no change gives 0.44. That supports a large change's direction, and not its size. The other quantities are unchecked. No measured shift was compared for Mo.", "limits": "There is no silicon channel, gate metal or fixed charge, and the layer was put at the interface by hand. The potentials have no explicit long-range electrostatics. PET-MAD's energies favour large dipoles more than r²SCAN's do, so it probably exaggerates differences between layers. The slab's free faces can set its gap. The melt's height is fixed by an assumed volume for each oxide, which the added thickness mostly repeats.", "note": "This is one small glass. Its step scatters from glass to glass by 0.6 to 1.2 V, depending on the layer, so only the mean of many is a prediction. A state's shares are as the DFT code divides it among the atoms, and another division would give other shares.", "zero_of_the_shifts": "The blank only adds HfO₂ to HfO₂, which should shift nothing, yet its vacuum step lies 0.26 ± 0.05 V from that of the stack with no layer, for an unknown cause. So the zero of these shifts is unsure by about that much, and those from the blank were mostly more negative than the measured ones. This layer's mean shift is negative from the blank and positive from the stack with no layer, so the calculation doesn't show which way it moves a threshold.", "threshold_shift_of_all_cells_V": {"mean": -0.252, "standard_error": 0.083, "cells": 124, "mean_from_the_stack_with_no_layer": 0.008}, "r2SCAN": {"vacuum_step_hafnia_less_silica_eV": -2.74, "slab_gap_eV": 1.047, "highest_filled_state_shares": {"O": 0.95, "Si": 0.05, "Hf": 0.0, "Mo": 0.0}, "lowest_empty_state_shares": {"O": 0.37, "Si": 0.0, "Hf": 0.03, "Mo": 0.6}, "threshold_shift_V": 1.118, "largest_force_left_eV_per_angstrom": 0.104, "dopants": {"Mo": {"effective_coordination_number": 4.08, "oxygen_bond_angstrom": 1.794, "share_of_its_oxygens_on_Si": 0.21, "share_of_its_oxygens_on_Hf": 0.48}}, "Si_O_Si_bridges": 46, "oxygens_on_one_Si": 6, "O_O_bonds": 0}, "structure_from_the_learned_potentials": {"cell_angstrom": [10.5, 10.5, 31.0], "elements": "O Si O Si O O O Si Si Si Si O O O O O O O Si O O O O O O O O Si Si O O O Si Si Si Si O O O O O Si O Si Si O O Si O O O Si Si Si O O Si O O O O O O O O O O Si Si O O Si O O O O Hf O Hf O Hf O O O O O O O Hf O O O O Hf O Hf Hf Hf Hf Hf O O O O O O O O Hf Hf O O O O O O O O Hf Hf O O Hf O Hf O O Hf O Hf O Hf O O Hf O Hf O Hf Hf O Hf O O O O Mo O Mo Mo O O Mo O O O O Mo O O O Mo O Mo O Mo O O O O O O O O O O", "tags": "11100011011101111000110011011101001011001111000111100000000100000100000112211211111112122112122122112222121111211122211212222222211211212212112211111111111111111111111111111111", "positions_angstrom": [[8.127, 5.708, 12.232], [1.624, 2.314, 12.528], [6.693, 2.509, 10.034], [8.991, 2.382, 6.495], [5.299, 9.043, 7.394], [9.316, 6.219, 5.409], [2.535, 9.183, 14.566], [9.53, 1.573, 11.266], [4.609, 7.704, 7.977], [1.906, 5.426, 12.717], [6.479, 2.486, 11.674], [10.305, 2.438, 10.051], [9.418, 9.768, 7.757], [8.198, 6.474, 18.642], [7.069, 5.395, 9.862], [2.907, 6.298, 11.733], [4.186, 5.2, 9.785], [3.86, 3.095, 8.283], [1.38, 1.75, 6.854], [6.755, 5.609, 5.402], [6.798, 1.893, 15.628], [4.349, 7.708, 9.628], [10.026, 8.776, 5.408], [5.055, 3.831, 6.143], [4.78, 1.809, 11.258], [8.615, 0.795, 10.06], [8.08, 2.36, 7.849], [4.214, 6.492, 10.755], [9.548, 6.218, 11.645], [9.515, 7.809, 11.994], [10.437, 7.407, 7.607], [6.121, 4.037, 12.006], [5.292, 5.45, 6.075], [2.692, 6.386, 6.426], [1.358, 2.431, 9.739], [8.342, 5.941, 9.035], [5.551, 6.52, 11.66], [9.62, 5.814, 10.049], [0.071, 2.704, 6.768], [8.96, 0.892, 5.791], [1.867, 3.972, 9.682], [2.284, 9.981, 13.158], [0.364, 5.562, 12.289], [10.362, 9.096, 11.5], [9.948, 10.167, 6.258], [8.339, 5.241, 7.594], [8.464, 3.611, 5.576], [7.565, 1.508, 9.121], [9.897, 0.066, 11.876], [1.262, 9.032, 12.342], [4.735, 3.888, 15.999], [4.161, 2.634, 6.76], [5.199, 0.071, 7.909], [8.218, 5.172, 5.975], [0.951, 0.298, 6.256], [2.693, 2.35, 6.089], [10.4, 7.28, 5.976], [2.547, 5.174, 7.519], [3.906, 0.121, 8.888], [10.494, 8.806, 9.896], [8.208, 7.57, 8.876], [5.4, 6.366, 7.442], [3.919, 6.022, 5.392], [6.625, 0.3, 8.617], [1.715, 1.569, 8.418], [2.141, 1.762, 11.028], [4.995, 1.237, 6.783], [9.597, 8.398, 8.607], [3.162, 4.442, 8.847], [3.12, 7.67, 7.32], [1.366, 6.71, 5.574], [6.736, 5.41, 11.457], [10.268, 4.378, 19.716], [1.827, 9.738, 25.604], [1.828, 6.241, 25.608], [5.643, 6.701, 18.002], [4.036, 0.883, 21.487], [1.825, 2.738, 25.604], [4.063, 4.367, 21.538], [7.958, 6.378, 21.35], [6.575, 2.704, 20.219], [2.912, 7.868, 20.048], [5.532, 0.921, 20.128], [5.438, 9.749, 21.966], [5.389, 2.699, 21.949], [4.232, 4.491, 23.594], [6.187, 9.556, 18.115], [9.482, 4.496, 23.593], [2.978, 7.989, 25.18], [1.302, 9.694, 18.484], [0.691, 1.261, 17.154], [9.485, 7.988, 23.595], [2.11, 1.06, 13.48], [2.974, 0.989, 25.177], [6.753, 0.991, 23.791], [9.446, 7.891, 17.801], [0.392, 9.739, 24.075], [5.643, 6.24, 24.079], [4.327, 8.075, 21.531], [6.544, 6.091, 19.808], [9.479, 0.995, 23.592], [1.507, 4.491, 23.79], [9.518, 9.743, 25.543], [9.516, 2.743, 25.544], [8.122, 1.065, 19.621], [9.52, 6.24, 25.55], [2.428, 2.67, 18.664], [2.865, 9.604, 21.79], [6.839, 9.798, 20.134], [9.165, 4.655, 21.454], [6.757, 4.492, 23.788], [0.317, 7.915, 19.876], [0.168, 2.822, 21.927], [2.911, 2.552, 21.489], [4.228, 0.99, 23.594], [7.079, 6.24, 25.607], [4.269, 9.741, 25.552], [0.234, 8.197, 15.924], [1.403, 3.335, 20.327], [8.224, 0.991, 25.176], [0.295, 9.693, 21.675], [4.269, 6.238, 25.548], [8.228, 7.99, 25.178], [1.512, 7.99, 23.788], [2.975, 4.488, 25.178], [7.076, 2.742, 25.605], [6.759, 7.989, 23.79], [5.639, 2.742, 24.078], [7.078, 9.739, 25.605], [9.327, 1.095, 21.453], [8.12, 2.707, 21.647], [5.64, 9.739, 24.079], [1.98, 6.22, 14.186], [5.336, 4.428, 20.005], [0.389, 2.741, 24.075], [5.88, 7.998, 20.258], [8.226, 4.491, 25.178], [1.503, 0.99, 23.788], [9.056, 4.779, 18.018], [0.391, 6.241, 24.078], [10.285, 6.111, 17.349], [9.339, 8.0, 21.38], [4.234, 7.996, 23.597], [4.266, 2.74, 25.547], [7.892, 7.939, 16.495], [8.516, 8.711, 19.562], [9.564, 1.138, 18.158], [0.041, 2.357, 12.477], [6.167, 8.13, 17.026], [4.399, 0.18, 10.767], [2.676, 7.346, 16.733], [2.241, 3.82, 12.846], [1.667, 9.144, 20.226], [2.411, 4.958, 20.71], [0.125, 1.371, 19.742], [6.302, 1.7, 13.12], [7.8, 4.32, 19.739], [7.987, 2.031, 14.07], [9.048, 0.768, 14.46], [5.857, 9.902, 10.892], [2.854, 0.314, 19.792], [2.287, 0.974, 18.056], [3.502, 0.679, 16.956], [6.2, 3.3, 16.596], [5.999, 2.627, 18.222], [1.801, 7.672, 15.353], [8.213, 2.33, 12.01], [8.193, 9.88, 21.726], [5.06, 6.197, 21.914], [7.397, 4.64, 16.764], [8.64, 3.546, 14.488], [10.419, 6.241, 21.977], [9.1, 10.148, 17.426], [3.585, 9.839, 12.179], [8.946, 2.636, 17.504], [5.155, 8.368, 15.7]]}, "structure_after_r2SCAN": {"cell_angstrom": [10.5, 10.5, 31.0], "elements": "O Si O Si O O O Si Si Si Si O O O O O O O Si O O O O O O O O Si Si O O O Si Si Si Si O O O O O Si O Si Si O O Si O O O Si Si Si O O Si O O O O O O O O O O Si Si O O Si O O O O Hf O Hf O Hf O O O O O O O Hf O O O O Hf O Hf Hf Hf Hf Hf O O O O O O O O Hf Hf O O O O O O O O Hf Hf O O Hf O Hf O O Hf O Hf O Hf O O Hf O Hf O Hf Hf O Hf O O O O Mo O Mo Mo O O Mo O O O O Mo O O O Mo O Mo O Mo O O O O O O O O O O", "tags": "11100011011101111000110011011101001011001111000111100000000100000100000112211211111112122112122122112222121111211122211212222222211211212212112211111111111111111111111111111111", "positions_angstrom": [[8.143, 5.621, 12.242], [1.614, 2.229, 12.528], [6.695, 2.471, 10.055], [8.991, 2.382, 6.495], [5.299, 9.043, 7.394], [9.316, 6.219, 5.409], [2.583, 9.072, 14.546], [9.534, 1.536, 11.264], [4.609, 7.704, 7.977], [1.929, 5.346, 12.674], [6.437, 2.442, 11.682], [10.308, 2.455, 10.089], [9.418, 9.768, 7.757], [8.461, 5.915, 18.833], [7.076, 5.378, 9.868], [2.922, 6.239, 11.714], [4.211, 5.18, 9.773], [3.86, 3.095, 8.283], [1.38, 1.75, 6.854], [6.755, 5.609, 5.402], [6.722, 1.584, 15.586], [4.357, 7.694, 9.631], [10.026, 8.776, 5.408], [5.055, 3.831, 6.143], [4.736, 1.826, 11.263], [8.633, 0.786, 10.041], [8.08, 2.36, 7.849], [4.235, 6.468, 10.742], [9.547, 6.169, 11.642], [9.463, 7.757, 11.979], [10.437, 7.407, 7.607], [6.122, 4.0, 12.022], [5.292, 5.45, 6.075], [2.692, 6.386, 6.426], [1.356, 2.422, 9.741], [8.342, 5.941, 9.035], [5.564, 6.483, 11.662], [9.62, 5.785, 10.047], [0.071, 2.704, 6.768], [8.96, 0.892, 5.791], [1.883, 3.956, 9.702], [2.267, 9.886, 13.145], [0.383, 5.545, 12.29], [10.33, 9.037, 11.504], [9.948, 10.167, 6.258], [8.339, 5.241, 7.594], [8.464, 3.611, 5.576], [7.572, 1.499, 9.114], [9.882, 0.016, 11.858], [1.192, 8.938, 12.409], [4.769, 3.498, 16.402], [4.161, 2.634, 6.76], [5.199, 0.071, 7.909], [8.218, 5.172, 5.975], [0.951, 0.298, 6.256], [2.693, 2.35, 6.089], [10.4, 7.28, 5.976], [2.547, 5.174, 7.519], [3.906, 0.121, 8.888], [10.501, 8.767, 9.904], [8.208, 7.57, 8.876], [5.4, 6.366, 7.442], [3.919, 6.022, 5.392], [6.625, 0.3, 8.617], [1.715, 1.569, 8.418], [2.119, 1.696, 11.021], [4.995, 1.237, 6.783], [9.597, 8.398, 8.607], [3.162, 4.442, 8.847], [3.12, 7.67, 7.32], [1.366, 6.71, 5.574], [6.744, 5.366, 11.46], [10.418, 3.764, 19.838], [1.918, 9.102, 25.731], [1.919, 5.604, 25.735], [5.864, 6.153, 18.069], [4.151, 0.24, 21.607], [1.916, 2.101, 25.731], [4.197, 3.745, 21.65], [8.08, 5.764, 21.463], [6.695, 2.104, 20.323], [3.075, 7.253, 20.162], [5.661, 0.295, 20.271], [5.547, 9.113, 22.089], [5.503, 2.079, 22.07], [4.323, 3.854, 23.722], [6.393, 8.976, 18.219], [9.573, 3.859, 23.72], [3.069, 7.352, 25.307], [1.286, 9.039, 18.688], [0.775, 0.619, 17.28], [9.576, 7.352, 23.722], [2.092, 0.965, 13.48], [3.066, 0.352, 25.304], [6.844, 0.354, 23.918], [9.726, 7.361, 17.946], [0.483, 9.102, 24.202], [5.734, 5.603, 24.206], [4.474, 7.428, 21.645], [6.723, 5.482, 19.834], [9.57, 0.358, 23.719], [1.598, 3.854, 23.917], [9.609, 9.106, 25.67], [9.607, 2.106, 25.671], [8.242, 0.469, 19.737], [9.611, 5.604, 25.677], [2.561, 1.98, 18.801], [2.978, 8.941, 21.961], [6.974, 9.18, 20.237], [9.288, 4.028, 21.564], [6.848, 3.855, 23.916], [0.497, 7.205, 20.101], [0.289, 2.201, 22.053], [3.038, 1.912, 21.597], [4.319, 0.353, 23.721], [7.17, 5.603, 25.734], [4.36, 9.104, 25.679], [0.438, 7.823, 16.107], [1.535, 2.694, 20.444], [8.315, 0.354, 25.303], [0.428, 9.063, 21.832], [4.36, 5.601, 25.675], [8.319, 7.353, 25.306], [1.603, 7.353, 23.915], [3.066, 3.851, 25.305], [7.167, 2.106, 25.732], [6.85, 7.352, 23.917], [5.73, 2.105, 24.205], [7.169, 9.102, 25.732], [9.449, 0.48, 21.568], [8.24, 2.085, 21.767], [5.731, 9.102, 24.206], [2.069, 6.086, 14.172], [5.481, 3.831, 20.12], [0.48, 2.104, 24.202], [6.051, 7.364, 20.386], [8.317, 3.854, 25.305], [1.594, 0.353, 23.915], [9.264, 4.239, 18.126], [0.482, 5.604, 24.206], [10.494, 5.578, 17.466], [9.448, 7.361, 21.507], [4.325, 7.359, 23.724], [4.357, 2.103, 25.674], [8.167, 7.342, 16.646], [8.74, 8.182, 19.688], [9.615, 0.569, 18.275], [0.031, 2.277, 12.514], [6.434, 7.574, 17.092], [4.369, 0.19, 10.759], [3.006, 7.171, 16.634], [2.237, 3.739, 12.827], [1.79, 8.481, 20.426], [2.548, 4.318, 20.822], [0.223, 0.788, 19.855], [6.258, 1.612, 13.105], [7.953, 3.712, 19.854], [7.975, 1.798, 14.037], [8.915, 0.444, 14.413], [5.841, 9.939, 10.902], [2.92, -0.361, 19.959], [2.32, 0.288, 18.214], [3.528, -0.071, 17.123], [6.27, 2.828, 16.782], [6.19, 1.962, 18.343], [1.991, 7.505, 15.352], [8.198, 2.248, 12.044], [8.308, 9.267, 21.851], [5.161, 5.568, 22.068], [7.497, 4.137, 17.04], [8.658, 3.22, 14.682], [10.528, 5.592, 22.121], [9.142, 9.63, 17.475], [3.511, 9.764, 12.099], [9.079, 2.072, 17.575], [5.517, 7.824, 15.706]]}, "run_times": ["melt and quench of 2 cells with the learned potential PET-MAD, 64 runs (176 atoms): 2,245 to 7,920 s each on 4 vCPUs (AMD EPYC, Intel Xeon).", "r²SCAN relaxation, 128 runs (176 atoms): 134 to 1,519 s each on 16 vCPUs (AMD EPYC, Intel Xeon).", "HSE06 single point, 4 runs (176 atoms): 613 to 1,022 s each on 16 vCPUs (AMD EPYC, Intel Xeon)."]}